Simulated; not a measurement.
{"formula": "K6AuI5", "space_group": "C2/m", "property": "Bader charges", "method": {"name": "r²SCAN+rVV10, with Bader's analysis of the density", "program": "our DFT code", "known_error": "In our tests on over 100 crystals, our DFT code's and VASP's mean charges of an element differed by 0.01 e in the median, and by about 0.3 e at most, in perchlorates, where our DFT code's match a calculation with all the electrons."}, "notes": ["A Bader charge is not an oxidation state: in a salt it's usually smaller, and in an alloy it also counts how the atoms share the space.", "Our own script averages the atoms' charges, and gives any maximum of the density on a bond between two like atoms of a non-metal or metalloid to those atoms.", "The values leave out spin–orbit coupling.", "The remaining notes are on the crystal's structure and ground state.", "In our tests on compounds of Rh, Ir, Pd, Pt or Au with oxygen or a halogen, the gap in r²SCAN+rVV10 was typically 30 to 50% narrower than HSE06's, which may itself be too wide.", "With spin–orbit coupling a gap in r²SCAN+rVV10 is usually too narrow, so it needn't be nearer the real one than the gap without."], "structure": {"cell": {"a": 8.502, "b": 14.726, "c": 8.502, "beta": 109.49}, "sites": [["K", "4i", 0.2426, 0, 0.7534], ["K", "8j", 0.244, 0.1625, 0.2449], ["Au", "2a", 0, 0, 0], ["I", "2d", 0, 0.5, 0.5], ["I", "4g", 0, 0.3337, 0], ["I", "4h", 0, 0.169, 0.5]], "relaxed_in": "r²SCAN+rVV10", "starting_structure": "a calculated one from the Alexandria database"}, "values": {"mean_charges_e": {"K": 0.82, "Au": -0.82, "I": -0.82}, "mean_basin_volumes_Å3": {"K": 22.7, "Au": 55.4, "I": 62.0}}, "ground_state": {"method": "r²SCAN+rVV10", "program": "our DFT code", "energy_above_hull_meV_per_atom": 27, "magnetic_order": "none"}, "run_times": {"this_property": ["Our DFT code, r²SCAN+rVV10 single point with Bader charges (12 atoms, 100 k-points): 22 s on 16 vCPUs (Intel Xeon)."]}}